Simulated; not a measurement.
{"formula": "CaLaSn2", "space_group": "Amm2", "property": "Bader charges", "method": {"name": "r²SCAN, with Bader's analysis of the density", "program": "our DFT code", "known_error": "In our tests on over 100 crystals, our DFT code's and VASP's mean charges of an element differed by 0.01 e in the median, and by about 0.3 e at most, in perchlorates, where our DFT code's match a calculation with all the electrons."}, "notes": ["A Bader charge is not an oxidation state: in a salt it's usually smaller, and in an alloy it also counts how the atoms share the space.", "Our own script averages the atoms' charges, and gives any maximum of the density on a bond between two like atoms of a non-metal or metalloid to those atoms.", "Electrons between the atoms, as in an electride, count as an atom's unless the density has a maximum there.", "The values leave out spin–orbit coupling."], "structure": {"cell": {"a": 4.389, "b": 4.831, "c": 11.79}, "sites": [["Ca", "2a", 0, 0, 0], ["La", "2b", 0.5, 0, 0.2705], ["Sn", "2a", 0, 0, 0.7196], ["Sn", "2b", 0.5, 0, 0.5488]], "relaxed_in": "r²SCAN", "starting_structure": "a calculated one from the Alexandria database"}, "values": {"mean_charges_e": {"Ca": 1.36, "La": 1.31, "Sn": -1.33}, "mean_basin_volumes_Å3": {"Ca": 16.1, "La": 27.0, "Sn": 41.0}}, "ground_state": {"method": "r²SCAN", "program": "our DFT code", "energy_above_hull_meV_per_atom": 32, "magnetic_order": "none"}, "run_times": {"this_property": ["Our DFT code, r²SCAN single point with Bader charges (4 atoms, 1,760 k-points): 52 s on 4 vCPUs (AMD EPYC)."]}}